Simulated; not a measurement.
{"material": "amorphous Sm₀.₇B₀.₃O₁.₅ on Si", "family": "amorphous insulators on silicon, germanium and other cubic channels", "design": {"channel": "Si", "host": "Sm", "guest": "B", "share": 0.3, "nitrogen": 0}, "what": "one cell of amorphous Sm₀.₇B₀.₃O₁.₅", "formula": "Sm28B12O60", "method": "Quenched from the melt with the learned potential PET-MAD, which also gave the vibrations, and relaxed with its cell in r²SCAN (our DFT code). The gap with vibrations is from one snapshot, so its difference from the gap at rest is noisy. A gap is at Γ. It passes over one filled level for every 20 anions, and up to as many empty ones that are spread over fewer than ten atoms. The optical permittivity is from r²SCAN in VASP.", "check_against_measurements": {"summary": "This method failed its check, against internal photoemission from one group on 12 channels and photoemission from seven groups on silicon. Between channels, a change in the insulator's conduction edge over the channel's valence edge was 0.68 eV off (root mean square), where 0.5 was allowed and predicting no change gives 0.70. A change of insulator was 0.69 eV off for electrons, against 0.64, and 0.87 for holes, against 0.92. Without silica, both were about twice as far off as predicting no change. Against internal photoemission, the conduction edges of insulators other than silica lay 0.5 eV too low on silicon, on average, and 0.5 eV too high on germanium. Barriers for holes were 0.7 eV too high on average, and Al₂O₃'s and HfO₂'s on silicon 0.9 to 2.3 eV too high. Nine of the alloy channels weren't compared, SiGe among them. The channel's gap, which the barrier for electrons subtracts, is unchecked, as are the density, the permittivity and the bonds.", "properties": {}}, "known_limit": "Where our DFT code holds a lanthanide's 4f shell in the core, it uses pslibrary's PAW files with an added f projector. That projector was set by agreement with VASP, so a repeat in VASP isn't wholly independent.", "caveats": ["The learned potential treated Sm as Y. DFT has Sm with its 4f shell in the core, so the edges leave out any 4f levels.", "By our own rule, a cell is partly crystallised if its cations' strongest Bragg peak is over half a perfect crystal's. Glassy ones have 0.15 to 0.4 of it, and some lie between.", "The hybrid's gaps of these glasses can miss those of real films by about 2 eV either way. Silica's is 9.9 eV against a measured 8.9 (Afanas'ev and Stesmans, 2000)."], "quench_ps": 14.4, "partly_crystallised": false, "density_g_cm3": 6.348, "optical_permittivity_zz": 3.669, "gap_ev": {"r2scan": 4.527, "hse06": 5.573, "dielectric_dependent_pbe0": 6.525, "dielectric_dependent_pbe0_with_vibrations": 6.058}, "cations": {"B": {"anions_around": 3.0, "median_bond_angstrom": 1.378}, "Sm": {"anions_around": 7.107, "median_bond_angstrom": 2.411}}, "largest_force_left_ev_angstrom": 0.057, "structure_from_learned_potential": {"lattice_angstrom": [[11.008, 0.0, 0.0], [0.0, 11.008, 0.0], [0.0, 0.0, 11.008]], "sites_fractional": [["B", 0.8736, 0.716, 0.6961], ["B", 0.3036, 0.687, 0.3285], ["B", 0.9698, 0.8585, 0.1593], ["Sm", 0.0056, 0.5985, 0.2688], ["Sm", 0.5164, 0.5449, 0.3317], ["O", 0.1139, 0.3064, 0.5452], ["O", 0.2209, 0.1445, 0.0224], ["Sm", 0.166, 0.0658, 0.2327], ["O", 0.86, 0.784, 0.5914], ["O", 0.1428, 0.377, 0.7982], ["O", 0.9949, 0.1979, 0.2409], ["O", 0.6527, 0.9149, 0.476], ["O", 0.4163, 0.9493, 0.6497], ["B", 0.3233, 0.2054, 0.976], ["O", 0.0506, 0.6347, 0.4696], ["O", 0.9572, 0.4456, 0.1168], ["O", 0.3368, 0.1701, 0.4993], ["O", 0.3642, 0.6621, 0.222], ["Sm", 0.5225, 0.0671, 0.7869], ["O", 0.3273, 0.6087, 0.4239], ["Sm", 0.262, 0.2589, 0.685], ["O", 0.1216, 0.0213, 0.4143], ["B", 0.1763, 0.4814, 0.8582], ["O", 0.6515, 0.0817, 0.9557], ["Sm", 0.6972, 0.2798, 0.556], ["O", 0.6882, 0.1432, 0.7072], ["Sm", 0.7817, 0.5709, 0.5036], ["Sm", 0.3047, 0.9633, 0.471], ["O", 0.9624, 0.8197, 0.277], ["O", 0.7599, 0.3759, 0.7239], ["O", 0.6126, 0.4592, 0.4946], ["O", 0.3629, 0.1834, 0.8591], ["O", 0.9911, 0.0107, 0.5996], ["Sm", 0.4933, 0.4924, 0.6625], ["O", 0.8323, 0.0727, 0.172], ["Sm", 0.6915, 0.0504, 0.3085], ["Sm", 0.561, 0.7911, 0.6277], ["Sm", 0.9691, 0.3986, 0.6778], ["O", 0.9623, 0.1806, 0.0306], ["O", 0.0994, 0.6785, 0.1058], ["Sm", 0.2118, 0.6218, 0.593], ["O", 0.2254, 0.4761, 0.9721], ["O", 0.3948, 0.7091, 0.9752], ["O", 0.1454, 0.4667, 0.2663], ["O", 0.8633, 0.7611, 0.8119], ["Sm", 0.0192, 0.6954, 0.9308], ["Sm", 0.4253, 0.204, 0.2443], ["Sm", 0.2511, 0.7884, 0.1092], ["O", 0.8707, 0.3793, 0.5], ["O", 0.8887, 0.0225, 0.8426], ["Sm", 0.983, 0.1956, 0.4471], ["O", 0.4502, 0.9003, 0.9036], ["O", 0.8989, 0.5926, 0.6876], ["B", 0.4885, 0.7929, 0.9582], ["O", 0.1951, 0.8241, 0.597], ["O", 0.5343, 0.483, 0.8552], ["O", 0.943, 0.1974, 0.688], ["O", 0.6076, 0.7707, 0.9898], ["O", 0.6549, 0.6256, 0.6742], ["Sm", 0.0687, 0.0328, 0.9285], ["Sm", 0.7932, 0.9952, 0.6322], ["Sm", 0.7222, 0.6839, 0.1523], ["O", 0.3977, 0.6801, 0.6801], ["O", 0.6836, 0.2846, 0.0104], ["O", 0.1316, 0.098, 0.7432], ["O", 0.8376, 0.5861, 0.0086], ["B", 0.6412, 0.8223, 0.3907], ["Sm", 0.0343, 0.8387, 0.4725], ["Sm", 0.7282, 0.5337, 0.8354], ["Sm", 0.3016, 0.8287, 0.7763], ["O", 0.9023, 0.4136, 0.9042], ["O", 0.1499, 0.5935, 0.8011], ["O", 0.2294, 0.2448, 0.2646], ["O", 0.7989, 0.1229, 0.4614], ["O", 0.3093, 0.4423, 0.6066], ["O", 0.6647, 0.8479, 0.2719], ["O", 0.6006, 0.7126, 0.4332], ["O", 0.4254, 0.3804, 0.3215], ["O", 0.0678, 0.9318, 0.1203], ["Sm", 0.8056, 0.2186, 0.8643], ["B", 0.6425, 0.1752, 0.0449], ["B", 0.8979, 0.4727, 0.0145], ["Sm", 0.1291, 0.3419, 0.1159], ["O", 0.1531, 0.8463, 0.9101], ["O", 0.3503, 0.0129, 0.277], ["O", 0.8056, 0.6006, 0.31], ["O", 0.3781, 0.2892, 0.052], ["O", 0.5947, 0.1457, 0.1576], ["O", 0.8857, 0.823, 0.0702], ["B", 0.0231, 0.0988, 0.6814], ["B", 0.4576, 0.1989, 0.5176], ["O", 0.5794, 0.5499, 0.146], ["B", 0.9226, 0.1515, 0.147], ["Sm", 0.4355, 0.4982, 0.0189], ["Sm", 0.2488, 0.3879, 0.4059], ["Sm", 0.7544, 0.9063, 0.9282], ["O", 0.2319, 0.7893, 0.3348], ["O", 0.4842, 0.2554, 0.627], ["O", 0.5449, 0.1717, 0.4313], ["O", 0.657, 0.9072, 0.752]]}, "structure_after_r2scan": {"lattice_angstrom": [[11.839, -0.419, -0.103], [-0.419, 11.24, 0.062], [-0.103, 0.062, 10.433]], "sites_fractional": [["B", 0.8992, 0.7498, 0.7144], ["B", 0.3524, 0.6557, 0.341], ["B", 0.9575, 0.8454, 0.1532], ["Sm", 0.9786, 0.5816, 0.3064], ["Sm", 0.5553, 0.5295, 0.3135], ["O", 0.137, 0.2512, 0.5062], ["O", 0.2106, 0.0816, 0.0063], ["Sm", 0.1533, 0.068, 0.2346], ["O", 0.8387, 0.7938, 0.6112], ["O", 0.1381, 0.3583, 0.807], ["O", 0.9866, 0.174, 0.2386], ["O", 0.6511, 0.9273, 0.4719], ["O", 0.438, 0.9454, 0.6432], ["B", 0.3062, 0.1065, 0.9369], ["O", 0.0423, 0.6452, 0.5054], ["O", 0.9205, 0.4208, 0.1598], ["O", 0.3486, 0.1735, 0.4592], ["O", 0.3883, 0.6522, 0.2188], ["Sm", 0.5191, 0.0846, 0.7913], ["O", 0.3736, 0.5656, 0.4268], ["Sm", 0.2435, 0.2373, 0.6794], ["O", 0.1472, 0.9711, 0.4157], ["B", 0.1725, 0.4673, 0.855], ["O", 0.6573, 0.128, 0.9622], ["Sm", 0.6981, 0.2979, 0.5577], ["O", 0.6913, 0.1617, 0.7075], ["Sm", 0.7635, 0.593, 0.5477], ["Sm", 0.322, 0.9429, 0.4622], ["O", 0.9259, 0.7873, 0.2631], ["O", 0.7772, 0.4033, 0.7379], ["O", 0.6044, 0.461, 0.507], ["O", 0.3113, 0.0676, 0.8098], ["O", 0.9699, 0.0473, 0.5695], ["Sm", 0.4702, 0.4936, 0.6609], ["O", 0.821, 0.0732, 0.1407], ["Sm", 0.6843, 0.0756, 0.3008], ["Sm", 0.5621, 0.7945, 0.6414], ["Sm", 0.9711, 0.448, 0.7001], ["O", 0.9725, 0.1738, 0.0179], ["O", 0.0997, 0.6597, 0.1403], ["Sm", 0.2284, 0.6285, 0.5765], ["O", 0.2215, 0.4784, 0.9752], ["O", 0.4043, 0.7271, 0.9815], ["O", 0.0995, 0.4264, 0.3137], ["O", 0.9854, 0.82, 0.7701], ["Sm", 0.0308, 0.6738, 0.9365], ["Sm", 0.4164, 0.191, 0.1979], ["Sm", 0.2549, 0.7924, 0.1369], ["O", 0.8793, 0.4297, 0.5023], ["O", 0.8644, 0.0309, 0.8343], ["Sm", 0.9679, 0.2694, 0.4264], ["O", 0.4815, 0.9182, 0.9329], ["O", 0.8859, 0.631, 0.7489], ["B", 0.5024, 0.8044, 0.9733], ["O", 0.2079, 0.8276, 0.6192], ["O", 0.4995, 0.4546, 0.8659], ["O", 0.9416, 0.2329, 0.6679], ["O", 0.6118, 0.7729, 0.9927], ["O", 0.6344, 0.6212, 0.7078], ["Sm", 0.0445, 0.987, 0.9103], ["Sm", 0.7842, 0.0127, 0.6266], ["Sm", 0.7432, 0.7037, 0.1585], ["O", 0.3941, 0.6832, 0.6882], ["O", 0.7079, 0.3296, 0.9977], ["O", 0.091, 0.1112, 0.7423], ["O", 0.8489, 0.5795, 0.0326], ["B", 0.6387, 0.8356, 0.383], ["Sm", 0.0378, 0.8543, 0.5323], ["Sm", 0.6846, 0.5146, 0.8916], ["Sm", 0.3183, 0.8447, 0.7994], ["O", 0.952, 0.4328, 0.9365], ["O", 0.1377, 0.5684, 0.787], ["O", 0.2317, 0.2534, 0.2059], ["O", 0.7908, 0.1633, 0.4453], ["O", 0.2885, 0.4296, 0.6087], ["O", 0.663, 0.8656, 0.2583], ["O", 0.6002, 0.7245, 0.4275], ["O", 0.4244, 0.3939, 0.2298], ["O", 0.0546, 0.9175, 0.1358], ["Sm", 0.8244, 0.2311, 0.862], ["B", 0.655, 0.2264, 0.0428], ["B", 0.899, 0.4724, 0.0453], ["Sm", 0.0915, 0.3456, 0.0996], ["O", 0.1719, 0.8229, 0.9379], ["O", 0.33, 0.9873, 0.2406], ["O", 0.7692, 0.5915, 0.3294], ["O", 0.403, 0.1697, 0.9807], ["O", 0.6086, 0.2097, 0.1611], ["O", 0.8882, 0.831, 0.0408], ["B", 0.004, 0.1309, 0.66], ["B", 0.459, 0.1983, 0.5026], ["O", 0.6037, 0.5557, 0.1056], ["B", 0.9218, 0.1382, 0.1324], ["Sm", 0.4162, 0.5189, 0.0383], ["Sm", 0.2648, 0.3706, 0.3855], ["Sm", 0.7307, 0.9457, 0.9613], ["O", 0.2891, 0.7462, 0.3797], ["O", 0.4771, 0.2455, 0.6244], ["O", 0.5456, 0.1794, 0.4199], ["O", 0.6541, 0.9269, 0.7643]]}, "run_times": ["r²SCAN and HSE06 on the channel's crystal in our DFT code (8 atoms): 26 s on 16 vCPUs (Intel Xeon).", "melt, quench and vibrations of the glass with PET-MAD, 6 runs (100 atoms): 1,105 to 3,260 s each on 4 vCPUs (AMD EPYC, Intel Xeon).", "r²SCAN relaxation of the glass in our DFT code, 6 runs (100 atoms): 294 to 645 s each on 16 vCPUs (AMD EPYC, Intel Xeon).", "levels of the glass in our DFT code, once with HSE06 and twice with dielectric-dependent PBE0, 6 runs (100 atoms): 169 to 279 s each on 16 vCPUs (AMD EPYC, Intel Xeon).", "melt and quench of the insulator on the channel with PET-MAD, 10 runs (219 atoms): 625 to 1,197 s each on 16 vCPUs (AMD EPYC, Intel Xeon).", "r²SCAN relaxation of the stack in our DFT code, 10 runs (219 atoms): 126 to 310 s each on 16 vCPUs (AMD EPYC, Intel Xeon)."]}